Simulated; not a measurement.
{"material": "amorphous SiO₂/largely crystalline HfO₂ with an oxide layer of 75% Ba and 25% Mg", "family": "dipole layers between amorphous silica and largely crystalline hafnia", "design": {"dopant": "Ba", "codopant": "Mg", "share": 25}, "added_cations_1e14_per_cm2": {"Ba": 5.44, "Mg": 1.81}, "method": "Learned potentials made this structure. NEP89 quenched the two films, and PET-MAD relaxed them, and then, with every mass set to 25 u, melted the middle of the stack at 5000 K, held it at 3200 K for 4.5 ps, cooled it to 1400 K in 9 ps and then to 100 K, and relaxed it. r²SCAN at 500 eV (PAW, Γ point, dipole correction) then relaxed it for up to 12 steps, towards 0.12 eV/Å. Atoms tagged 0 stayed where the potentials put them, and those tagged 2 moved as one body. The undoped stacks' and crystalline oxides' values were calculated beforehand in the DFT code, with the same PAW files. A threshold shift is the vacuum step of a blank, which is the same stack with a layer of HfO₂, less this stack's.", "check_against_measurements": "This method missed its check: for six elements, differences between mean shifts were 0.32 V off, where 0.25 was allowed and predicting no change gives 0.44. That supports a large change's direction, and not its size. The other quantities are unchecked. No measured shift was compared for Ba.", "limits": "There is no silicon channel, gate metal or fixed charge, and the layer was put at the interface by hand. The potentials have no explicit long-range electrostatics. PET-MAD's energies favour large dipoles more than r²SCAN's do, so it probably exaggerates differences between layers. The slab's free faces can set its gap. The melt's height is fixed by an assumed volume for each oxide, which the added thickness mostly repeats.", "note": "This is one small glass. Its step scatters from glass to glass by 0.6 to 1.2 V, depending on the layer, so only the mean of many is a prediction. A state's shares are as the DFT code divides it among the atoms, and another division would give other shares.", "zero_of_the_shifts": "The blank only adds HfO₂ to HfO₂, which should shift nothing, yet its vacuum step lies 0.26 ± 0.05 V from that of the stack with no layer, for an unknown cause. So the zero of these shifts is unsure by about that much, and those from the blank were mostly more negative than the measured ones.", "threshold_shift_of_all_cells_V": {"mean": -1.314, "standard_error": 0.082, "cells": 126, "mean_from_the_stack_with_no_layer": -1.048}, "r2SCAN": {"vacuum_step_hafnia_less_silica_eV": -0.207, "slab_gap_eV": 3.796, "highest_filled_state_shares": {"Si": 0.0, "O": 0.95, "Hf": 0.04, "Ba": 0.0, "Mg": 0.0}, "lowest_empty_state_shares": {"Si": 0.02, "O": 0.56, "Hf": 0.1, "Ba": 0.31, "Mg": 0.02}, "threshold_shift_V": -1.321, "largest_force_left_eV_per_angstrom": 0.081, "dopants": {"Ba": {"effective_coordination_number": 5.35, "oxygen_bond_angstrom": 2.704, "share_of_its_oxygens_on_Si": 0.5, "share_of_its_oxygens_on_Hf": 0.5}, "Mg": {"effective_coordination_number": 3.94, "oxygen_bond_angstrom": 1.967, "share_of_its_oxygens_on_Si": 0.33, "share_of_its_oxygens_on_Hf": 0.5}}, "Si_O_Si_bridges": 45, "oxygens_on_one_Si": 7, "O_O_bonds": 0}, "structure_from_the_learned_potentials": {"cell_angstrom": [10.5, 10.5, 29.0], "elements": "Si O O O O O O O O O Si O Si O O Si Si Si O O O O Si O O O O O Si O O Si O O O Si Si O O O O O O O O Si O Si O O Si Si Si O Si Si Si Si O O Si O O Si O O O Si O O Si O O O Hf Hf Hf O O Hf Hf O O O O Hf O O O Hf O O Hf O O O Hf O O Hf Hf Hf O Hf O O O O Hf O Hf O O O Hf Hf O O O O Hf O Hf O Hf O O O O Hf O O O O O O O Hf O O O O Hf Hf Ba O O Ba O O O O Mg Ba Ba O Mg Ba O Ba", "tags": "1011111110001011000010010010010011111100010010001011111110001100110001112112111111112222111212121212212112212222211121222121221212221121112112221111111111111111", "positions_angstrom": [[6.754, 4.04, 11.254], [1.604, 3.578, 8.458], [9.056, 1.595, 9.438], [0.268, 3.143, 10.675], [7.209, 5.458, 11.963], [8.086, 9.617, 9.531], [7.021, 0.528, 11.622], [5.943, 4.518, 9.927], [5.648, 9.309, 10.43], [5.848, 6.997, 8.821], [1.526, 3.075, 6.925], [8.261, 9.441, 5.194], [9.386, 2.335, 10.811], [1.726, 1.472, 6.86], [9.655, 6.74, 11.694], [0.504, 6.781, 10.789], [8.939, 3.014, 5.84], [4.393, 4.19, 6.867], [9.164, 0.213, 7.317], [5.529, 4.785, 5.809], [4.67, 1.175, 10.298], [5.599, 0.946, 6.022], [9.341, 0.075, 5.699], [2.525, 4.185, 10.825], [7.541, 5.536, 7.378], [2.897, 3.779, 6.261], [0.433, 6.262, 16.533], [0.413, 10.182, 5.437], [8.28, 0.438, 8.637], [5.86, 2.888, 12.009], [4.138, 5.215, 8.1], [7.196, 8.347, 5.826], [0.505, 5.56, 9.724], [7.168, 7.99, 11.743], [0.608, 0.005, 10.226], [10.346, 10.334, 11.727], [1.487, 9.42, 9.359], [10.275, 4.912, 14.453], [1.435, 9.415, 7.677], [3.192, 10.084, 5.789], [8.231, 4.339, 5.137], [9.002, 9.487, 11.807], [5.116, 2.912, 7.563], [6.744, 0.899, 8.352], [8.226, 6.64, 9.674], [7.1, 5.345, 5.819], [7.702, 2.66, 6.864], [7.386, 6.855, 8.322], [3.015, 9.559, 9.975], [7.171, 6.848, 5.138], [1.205, 4.137, 9.869], [4.994, 5.734, 9.375], [5.56, 1.258, 11.724], [8.194, 3.359, 11.052], [4.54, 10.158, 9.634], [8.069, 6.704, 11.308], [7.426, 9.519, 11.038], [1.708, 10.411, 6.421], [7.702, 8.119, 7.356], [9.097, 1.572, 5.048], [9.86, 6.261, 15.251], [3.604, 5.132, 13.073], [4.488, 10.1, 8.018], [6.295, 1.896, 7.161], [0.794, 8.048, 9.85], [1.011, 9.945, 12.77], [5.653, 8.899, 5.844], [4.717, 10.113, 6.409], [10.487, 3.394, 6.351], [4.63, 0.559, 12.816], [3.039, 5.496, 11.664], [4.083, 6.259, 10.624], [4.74, 6.006, 23.952], [3.747, 0.821, 17.976], [7.762, 7.739, 19.787], [6.179, 9.509, 22.425], [10.435, 2.572, 18.618], [6.601, 3.816, 18.093], [9.238, 7.918, 18.209], [7.79, 0.763, 19.802], [2.649, 7.748, 19.825], [3.678, 6.044, 19.702], [6.398, 2.48, 20.285], [6.509, 6.011, 20.168], [2.298, 6.008, 23.9], [0.928, 2.508, 22.42], [9.99, 9.508, 23.951], [5.064, 0.759, 22.134], [2.668, 2.102, 15.002], [5.141, 2.465, 18.619], [8.925, 9.508, 20.193], [10.313, 7.758, 22.137], [5.13, 9.588, 18.633], [5.065, 7.757, 22.138], [2.731, 7.781, 14.801], [10.314, 4.259, 22.136], [1.969, 1.12, 16.5], [2.298, 2.508, 23.893], [1.196, 9.532, 20.348], [8.844, 4.256, 23.528], [6.181, 2.508, 22.43], [7.774, 4.272, 19.731], [9.99, 6.007, 23.951], [10.371, 9.539, 18.809], [6.391, 9.528, 20.29], [5.064, 4.256, 22.137], [2.34, 0.755, 21.938], [8.96, 6.03, 19.904], [0.929, 6.009, 22.425], [2.298, 9.511, 23.898], [3.592, 4.255, 23.526], [7.549, 2.51, 23.907], [7.592, 4.253, 21.944], [6.346, 0.741, 18.252], [2.675, 4.29, 19.762], [10.482, 6.028, 18.541], [7.592, 0.763, 21.944], [1.21, 4.304, 18.412], [7.591, 7.757, 21.944], [4.739, 9.507, 23.949], [3.592, 0.756, 23.523], [1.256, 7.892, 18.37], [6.178, 6.006, 22.427], [3.811, 8.212, 17.895], [3.593, 7.756, 23.527], [7.549, 9.511, 23.898], [3.758, 2.47, 20.123], [2.342, 4.259, 21.939], [1.185, 0.737, 18.469], [8.843, 7.757, 23.527], [9.992, 2.506, 23.948], [10.313, 0.757, 22.133], [6.57, 8.201, 18.12], [1.195, 6.089, 20.263], [4.739, 2.505, 23.952], [1.205, 2.504, 20.278], [8.905, 2.503, 20.003], [2.59, 0.792, 19.906], [7.549, 6.009, 23.9], [3.826, 3.871, 17.994], [3.737, 9.566, 20.099], [2.341, 7.757, 21.943], [0.929, 9.508, 22.424], [8.844, 0.757, 23.528], [8.578, 3.497, 15.683], [9.973, 7.744, 14.601], [1.788, 6.578, 11.787], [5.282, 5.999, 17.654], [8.312, 6.12, 15.801], [9.17, 0.641, 18.227], [0.371, 2.341, 16.609], [9.832, 1.383, 12.053], [1.082, 8.759, 14.309], [2.423, 1.843, 12.531], [8.105, 8.694, 16.008], [9.239, 4.247, 18.157], [2.261, 8.186, 16.643], [4.214, 8.356, 12.793], [1.275, 9.845, 16.036], [2.234, 4.703, 15.306]]}, "structure_after_r2SCAN": {"cell_angstrom": [10.5, 10.5, 29.0], "elements": "Si O O O O O O O O O Si O Si O O Si Si Si O O O O Si O O O O O Si O O Si O O O Si Si O O O O O O O O Si O Si O O Si Si Si O Si Si Si Si O O Si O O Si O O O Si O O Si O O O Hf Hf Hf O O Hf Hf O O O O Hf O O O Hf O O Hf O O O Hf O O Hf Hf Hf O Hf O O O O Hf O Hf O O O Hf Hf O O O O Hf O Hf O Hf O O O O Hf O O O O O O O Hf O O O O Hf Hf Ba O O Ba O O O O Mg Ba Ba O Mg Ba O Ba", "tags": "1011111110001011000010010010010011111100010010001011111110001100110001112112111111112222111212121212212112212222211121222121221212221121112112221111111111111111", "positions_angstrom": [[6.717, 4.069, 11.245], [1.604, 3.578, 8.458], [9.05, 1.62, 9.412], [0.187, 3.332, 10.622], [7.2, 5.471, 11.962], [8.055, 9.618, 9.507], [7.001, 0.514, 11.7], [5.894, 4.544, 9.934], [5.66, 9.31, 10.446], [5.848, 6.997, 8.821], [1.526, 3.075, 6.925], [8.261, 9.441, 5.194], [9.377, 2.42, 10.753], [1.726, 1.472, 6.86], [9.667, 6.715, 11.662], [0.486, 6.863, 10.742], [8.939, 3.014, 5.84], [4.393, 4.19, 6.867], [9.164, 0.213, 7.317], [5.529, 4.785, 5.809], [4.675, 1.153, 10.323], [5.599, 0.946, 6.022], [9.341, 0.075, 5.699], [2.497, 4.288, 10.858], [7.541, 5.536, 7.378], [2.897, 3.779, 6.261], [-0.002, 7.246, 16.48], [0.413, 10.182, 5.437], [8.28, 0.438, 8.637], [5.825, 2.914, 11.993], [4.138, 5.215, 8.1], [7.196, 8.347, 5.826], [0.603, 5.694, 9.621], [7.26, 8.031, 11.742], [0.666, 0.158, 10.104], [10.423, 10.467, 11.604], [1.497, 9.479, 9.337], [9.678, 5.857, 14.502], [1.435, 9.415, 7.677], [3.192, 10.084, 5.789], [8.231, 4.339, 5.137], [9.101, 9.592, 11.671], [5.116, 2.912, 7.563], [6.744, 0.899, 8.352], [8.224, 6.621, 9.669], [7.1, 5.345, 5.819], [7.702, 2.66, 6.864], [7.386, 6.855, 8.322], [3.026, 9.539, 9.96], [7.171, 6.848, 5.138], [1.218, 4.238, 9.834], [4.971, 5.763, 9.371], [5.547, 1.273, 11.75], [8.134, 3.373, 10.999], [4.558, 10.144, 9.639], [8.077, 6.711, 11.308], [7.462, 9.541, 11.047], [1.708, 10.411, 6.421], [7.702, 8.119, 7.356], [9.097, 1.572, 5.048], [9.35, 7.235, 15.278], [3.56, 5.419, 13.107], [4.488, 10.1, 8.018], [6.295, 1.896, 7.161], [0.708, 8.182, 9.873], [1.134, 10.119, 12.613], [5.653, 8.899, 5.844], [4.717, 10.113, 6.409], [10.487, 3.394, 6.351], [4.601, 0.687, 12.898], [3.026, 5.633, 11.66], [4.046, 6.335, 10.574], [4.532, 7.065, 23.867], [3.516, 1.845, 17.896], [7.522, 8.774, 19.712], [5.971, 10.568, 22.34], [10.247, 3.614, 18.518], [6.382, 4.853, 18.001], [8.989, 8.96, 18.166], [7.578, 1.812, 19.713], [2.436, 8.785, 19.754], [3.464, 7.09, 19.592], [6.192, 3.545, 20.195], [6.29, 7.061, 20.064], [2.09, 7.067, 23.815], [0.72, 3.568, 22.335], [9.783, 10.567, 23.866], [4.856, 1.818, 22.049], [2.562, 2.896, 14.952], [4.911, 3.516, 18.547], [8.708, 10.57, 20.143], [10.105, 8.818, 22.052], [4.907, 10.642, 18.575], [4.857, 8.816, 22.053], [2.411, 8.29, 14.886], [10.106, 5.318, 22.051], [1.787, 2.003, 16.454], [2.09, 3.568, 23.808], [0.991, 10.565, 20.267], [8.636, 5.316, 23.444], [5.974, 3.567, 22.345], [7.554, 5.314, 19.66], [9.783, 7.067, 23.866], [10.131, 10.559, 18.771], [6.18, 10.588, 20.204], [4.856, 5.316, 22.052], [2.132, 1.815, 21.853], [8.738, 7.068, 19.851], [0.721, 7.068, 22.34], [2.09, 10.571, 23.813], [3.384, 5.315, 23.441], [7.341, 3.57, 23.822], [7.384, 5.313, 21.86], [6.119, 1.8, 18.161], [2.458, 5.344, 19.672], [10.236, 7.068, 18.489], [7.384, 1.823, 21.86], [0.994, 5.356, 18.303], [7.383, 8.817, 21.859], [4.531, 10.566, 23.864], [3.384, 1.816, 23.438], [1.02, 8.895, 18.296], [5.97, 7.066, 22.342], [3.588, 9.265, 17.845], [3.385, 8.816, 23.442], [7.341, 10.571, 23.813], [3.544, 3.512, 20.046], [2.134, 5.319, 21.854], [0.953, 1.724, 18.394], [8.635, 8.817, 23.442], [9.784, 3.566, 23.864], [10.105, 1.817, 22.048], [6.327, 9.257, 18.05], [0.997, 7.122, 20.187], [4.532, 3.565, 23.867], [0.997, 3.549, 20.169], [8.707, 3.525, 19.894], [2.37, 1.826, 19.835], [7.341, 7.068, 23.815], [3.602, 4.91, 17.906], [3.527, 10.617, 20.041], [2.133, 8.817, 21.858], [0.721, 10.567, 22.339], [8.636, 1.817, 23.443], [8.063, 4.492, 15.807], [9.539, 8.691, 14.575], [1.763, 6.7, 11.748], [5.068, 7.042, 17.502], [7.816, 7.189, 15.869], [8.932, 1.643, 18.111], [0.237, 3.322, 16.515], [9.88, 1.49, 11.984], [0.816, 9.372, 14.368], [2.466, 2.155, 12.649], [7.802, 9.839, 16.0], [9.015, 5.272, 18.101], [2.081, 9.088, 16.628], [3.728, 8.636, 12.729], [1.189, 10.725, 15.856], [1.723, 5.491, 15.283]]}, "run_times": ["melt and quench of 2 cells with the learned potential PET-MAD, 64 runs (160 atoms): 1,938 to 5,224 s each on 4 vCPUs (AMD EPYC, Intel Xeon).", "r²SCAN relaxation, 127 runs (160 atoms): 118 to 1,087 s each on 16 vCPUs (AMD EPYC, Intel Xeon).", "HSE06 single point, 4 runs (160 atoms): 480 to 941 s each on 16 vCPUs (AMD EPYC, Intel Xeon)."]}